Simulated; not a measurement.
{"formula": "Na5BrCl4", "space_group": "R-3m", "property": "orbital make-up of the electronic states", "method": {"name": "r²SCAN, with Löwdin's projections of the states", "program": "our DFT code", "known_error": "In our tests on 61 crystals, our DFT code and VASP agreed within 0.05 eV on a centre and 1 point on a share nine times in ten, but another choice of orbitals often changes a share by 10 to 60% of itself, and typically moves a centre by 0.1 eV, or by 0.3 for an early metal's d and 0.7 for a metal's p."}, "notes": ["Our DFT code projects the states on free atoms' orbitals, made orthogonal by Löwdin's method, and our own script averages over energy, so counts and shares are approximate.", "A shell's centre is the mean energy of the middle 80% of its filled states, over all its element's atoms, and its marks are the means around their 10% and 90% points. Its count includes its share of the bonds, so a formally empty shell has one too.", "Energies are from the valence-band top, and states are counted down to −17 eV. A shell may have gaps between its marks, so its centre is a mean and needn't be a level. Weight in a distant band can pull a mark far out, and the centre too.", "The shares of the highest filled and the lowest empty state are means over any states that are degenerate with them. Those within 0.3 eV can differ, since a flatter band nearby can outweigh that state.", "These states are calculated without spin–orbit coupling, which would split Br 4p.", "The remaining notes are on the crystal's structure and ground state.", "The gap of a halide in r²SCAN is typically 25 to 35% too narrow, by our tests."], "caution": "Some of these results are doubtful; see the notes after them.", "values": {"filled_shells": {"Br 4p": {"electrons_per_atom": 5.7, "centre_eV": -0.95, "lower_mark_eV": -2.0, "upper_mark_eV": -0.3}, "Cl 3p": {"electrons_per_atom": 5.8, "centre_eV": -1.64, "lower_mark_eV": -2.4, "upper_mark_eV": -1.1}}, "shares_within_0.3_eV_of_the_valence_band_top_percent": {"Br 4p": 98, "Cl 3p": 1, "the rest": 1}, "shares_within_0.3_eV_of_the_conduction_band_bottom_percent": {"Cl 3p": 2, "the rest": 98}, "shares_of_the_highest_filled_state_percent": {"Br 4p": 99, "Cl 3p": 1}, "shares_of_the_lowest_empty_state_percent": {"the rest": 100}}, "structure": {"cell": {"a": 4.015, "c": 49.162}, "sites": [["Na", "3a", 0, 0, 0], ["Na", "6c", 0, 0, 0.2029], ["Na", "6c", 0, 0, 0.3985], ["Br", "3b", 0, 0, 0.5], ["Cl", "6c", 0, 0, 0.0978], ["Cl", "6c", 0, 0, 0.3007]], "relaxed_in": "r²SCAN", "starting_structure": "a calculated one from the Materials Project"}, "ground_state": {"method": "r²SCAN", "program": "our DFT code", "energy_above_hull_meV_per_atom": 4, "magnetic_order": "none"}, "notes_on_the_results": {"notes": ["The rest of the states lies in shells that aren't named, such as most elements' outer s, or in no orbital, as between the atoms. At the conduction-band bottom it is so large that the named shells are a poor description. Most metals' empty p shells aren't projected on, so their neighbours' counts and shares take in part of that weight."]}, "run_times": {"this_property": ["Our DFT code, r²SCAN single point with density of states (10 atoms, 7×7×7 k-mesh, 16×16×16 k-mesh for the density of states): 31 s on 16 vCPUs (Intel Xeon)."]}}